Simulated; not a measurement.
{"formula": "Cu2HfTe3", "space_group": "C2/m", "property": "point defect", "of": {"defect": "Nb on Hf's site"}, "method": {"name": "r²SCAN supercell at one k-point, searched from several starting structures in PBEsol, corrected for its size, and set against HSE06's band edges", "program": "VASP 6.6.1, with our DFT code for the band edges and the permittivity, and pydefect 0.10.1 for the correction", "known_error": "Twenty donors' levels were 0.15 eV from measured ones on average, but the seven deeper than 0.1 eV were 0.4 off and the worst 1.4; formation energies were 0.5 eV off for Schottky and Frenkel pairs, nearly all in halides, and a like calculation of neutral oxygen vacancies was 0.8 eV off."}, "notes": ["Charges from +1 to −3 were calculated, in a supercell of 48 atoms whose images lie 11.0 Å apart. There, at one mean-value k-point, away from Γ, VASP relaxed 22 defect structures with PBEsol, and then, with r²SCAN, the best at each charge that the defect held. A relaxation stops, often at its first step in the second functional, once it is predicted to gain under 4 meV more in the first or 8 meV in the second, and that gain is counted. One that runs out of steps may have up to 50 meV left. The size correction (after Kumagai and Oba) uses a static permittivity of 11 to 22 by axis, from our DFT code's perturbation theory with r²SCAN. That functional gives this crystal a direct gap of only 0.42 eV, so the permittivity is a rough one, from a coarse k-mesh that avoids the points of high symmetry.", "Where Nb has a partly filled d or f shell, its levels are less sure, since r²SCAN misplaces such a shell.", "The remaining notes are on the crystal's structure and ground state.", "The ground state's two gaps alone don't show whether spin–orbit coupling has inverted the bands.", "r²SCAN puts Cu's and Ag's filled d levels too high, so such a compound's gap is typically 0.6 to 1.1 eV too narrow, and can close."], "caution": "Some of these results are doubtful; see the notes after them.", "structure": {"cell": {"a": 20.421, "b": 4.079, "c": 7.314, "beta": 98.89}, "sites": [["Cu", "4i", 0.0487, 0, 0.1492], ["Cu", "4i", 0.2859, 0, 0.5752], ["Hf", "4i", 0.3535, 0, 0.9469], ["Te", "4i", 0.0807, 0, 0.8226], ["Te", "4i", 0.2496, 0, 0.2176], ["Te", "4i", 0.4152, 0, 0.6389]], "relaxed_in": "r²SCAN", "starting_structure": "a measured one from the Crystallography Open Database"}, "values": {"host_band_gap_eV": 0.55, "stable_charges": [1, 0], "transition_levels": [{"charges": "+1/0", "above_valence_band_eV": 0.16, "below_conduction_band_eV": 0.39}], "formation_energy_with_fermi_level_at_valence_band_top_eV": {"+1": 0.7, "0": 0.86, "-1": 1.61, "-2": 2.69}, "formation_energy_with_fermi_level_in_mid_gap_eV": 0.86, "growth_for_these_energies": {"favours_the_defect": "most", "chemical_potentials_from_elements_at_0_K_eV": {"Nb": -1.41, "Hf": -2.25}, "in_equilibrium_with": ["elemental Cu", "solid HfTe₂ from the Materials Project", "solid Cu₃NbTe₄ from the Materials Project"]}, "unpaired_electrons": {"+1": 0, "0": 1}, "capture_of_a_carrier": {"charge_before": 1, "captures": "electron", "zero_phonon_line_eV": 0.39, "relaxation_energy_eV": 0.09, "mean_phonon_energy_meV": null, "huang_rhys_factor": null, "classical_barrier_to_nonradiative_capture_eV": null, "emission_peak_if_radiative_eV": 0.3, "emission_width_at_300_K_eV": 0.16}}, "ground_state": {"method": "r²SCAN", "program": "our DFT code", "energy_above_hull_meV_per_atom": 0, "magnetic_order": "none"}, "notes_on_the_results": {"notes": ["Aligned by the mean electrostatic potential, HSE06's valence-band top lies 0.30 eV below r²SCAN's, and its conduction-band bottom 0.03 eV above r²SCAN's, whose gap is 0.21 eV with the supercell's settings. These values leave out spin–orbit coupling, which narrows the ground state's gap by 0.10 eV. Unless it is said below, a deep level stays put while those edges move, so its depth changes by that edge's shift.", "No negative state was found to be stable in the gap (though the crossing (0/−1) lies only 0.20 eV inside the conduction band).", "At a charge of +1, it has 6 Te at 2.65 to 3.11 Å and 3 Cu at 2.87 to 2.96 Å, where Hf had 6 Te at 2.74 to 3.12 Å and 3 Cu at 2.85 to 3.01 Å. At a charge of 0, with one unpaired electron and 84% of the atoms' spin on one Nb, it has 6 Te at 2.68 to 3.13 Å and 3 Cu at 2.85 to 3.04 Å, where Hf had 6 Te at 2.74 to 3.12 Å and 3 Cu at 2.85 to 3.01 Å.", "At a charge of +1 the defect can capture an electron from the conduction-band bottom, which frees 0.39 eV. The atoms then move, by 2.0 amu^½ Å in mass-weighted distance, and give 0.09 eV to phonons, so the emission peaks at 0.30 eV. Of that relaxation, 0.03 eV is the correction for the cell's size, mostly for the ions' polarisation beyond it. The motion and its forces are only those within the cell. They relax too little within the cell for the phonons' energy to be told from noise, but by a classical estimate the band is 0.16 eV wide at half its height at 300 K. As it came, that energy is 18 meV, for a Huang–Rhys factor of 4.9, which is only for information. The two states' parabolas cross 0.25 eV up, which is the classical barrier to capture without light. Any error in HSE06's gap passes into these energies. With so little relaxation the barrier can't be told from noise either. In our tests in GaN, this method's emission peaks were 0.15 to 0.9 eV too low.", "With the Fermi level at the valence-band top, the formation energy is 4.40 eV at a charge of −3. By these runs that charge is never stable, and in a larger cell the defect may not keep it.", "The level (+1/0) lies inside r²SCAN's own valence band, and would leave the gap if it moved with that edge to HSE06's. Only the nearest neighbours are listed, so longer bonds may be left out."]}, "run_times": {"this_property": ["Our DFT code, r²SCAN single point (12 atoms, 36 k-points): 8 s on 4 vCPUs (AMD EPYC 9R45).", "Our DFT code, HSE06 single point with band energies, 3 runs (12 atoms, 64 k-points): from 3.5 min (bands at 3 k-points) to 6.2 min (bands at 10 k-points) on 16 vCPUs (AMD EPYC), summing to 15 min.", "Our DFT code, HSE06 single point (12 atoms, 64 k-points): 3.0 min on 16 vCPUs (AMD EPYC).", "Our DFT code, r²SCAN single point with band energies (12 atoms, 80 k-points, bands at 4 k-points): 13 s on 4 vCPUs (Intel Xeon 6975P-C).", "Our DFT code, r²SCAN DFPT permittivity and Born charges with their ground state (12 atoms, 36 k-points): 3.2 min on 16 vCPUs (AMD EPYC).", "Our DFT code, r²SCAN DFPT Γ-point phonons with their ground state (12 atoms, 36 k-points): 29 min on 16 vCPUs (Intel Xeon).", "pydefect, finite-size charge corrections, 31 runs: 2 to 3 s each on 4 vCPUs (AMD EPYC), summing to 80 s.", "Its runs, timed or not, include those on the perfect crystal, and any on an element, but not those behind its hull of competing phases."]}}